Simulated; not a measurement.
{"material": "amorphous SiO₂/largely crystalline HfO₂ with an oxide layer of 75% Dy and 25% Ta", "family": "dipole layers between amorphous silica and largely crystalline hafnia", "design": {"dopant": "Dy", "codopant": "Ta", "share": 25}, "added_cations_1e14_per_cm2": {"Dy": 5.44, "Ta": 1.81}, "method": "Learned potentials made this structure. NEP89 quenched the two films, and PET-MAD relaxed them, and then, with every mass set to 25 u, melted the middle of the stack at 5000 K, held it at 3200 K for 4.5 ps, cooled it to 1400 K in 9 ps and then to 100 K, and relaxed it. r²SCAN in our DFT code at 500 eV (PAW, Γ point, dipole correction) then relaxed it for up to 12 steps, towards 0.12 eV/Å. Atoms tagged 0 stayed where the potentials put them, and those tagged 2 moved as one body. The undoped stacks' and crystalline oxides' values were calculated beforehand in our DFT code, with the same PAW files. A threshold shift is the vacuum step of a blank, which is the same stack with a layer of HfO₂, less this stack's. The learned potential is poor for open 4f shells, so it melted Y in place of Dy, and only the DFT relaxation tells the two apart. There Dy is trivalent, with its 4f electrons held in the core, so their levels are left out of the gap.", "check_against_measurements": "This method missed its check: for six elements, differences between mean shifts were 0.32 V off, where 0.25 was allowed and predicting no change gives 0.44. That supports a large change's direction, and not its size. The other quantities are unchecked. Measured with Dy alone, in other stacks: about −0.25 V from a 1 nm cap, of which an unknown share reached the interface (Van Elshocht et al., Journal of Vacuum Science and Technology B 27, 209, 2009).", "limits": "There is no silicon channel, gate metal or fixed charge, and the layer was put at the interface by hand. The potentials have no explicit long-range electrostatics. PET-MAD's energies favour large dipoles more than r²SCAN's do, so it probably exaggerates differences between layers. The slab's free faces can set its gap. The melt's height is fixed by an assumed volume for each oxide, which the added thickness mostly repeats.", "note": "This is one small glass. Its step scatters from glass to glass by 0.6 to 1.2 V, depending on the layer, so only the mean of many is a prediction. A state's shares are as our DFT code divides it among the atoms, and another division would give other shares.", "caution": "Some of these results are doubtful; see the notes after them.", "zero_of_the_shifts": "The blank only adds HfO₂ to HfO₂, which should shift nothing, yet its vacuum step lies 0.26 ± 0.05 V from that of the stack with no layer, for an unknown cause. So the zero of these shifts is unsure by about that much, and those from the blank were mostly more negative than the measured ones.", "threshold_shift_of_all_cells_V": {"mean": -0.302, "standard_error": 0.072, "cells": 127, "mean_from_the_stack_with_no_layer": -0.039}, "r2SCAN": {"vacuum_step_hafnia_less_silica_eV": -1.605, "slab_gap_eV": 3.803, "highest_filled_state_shares": {"Si": 0.02, "O": 0.95, "Hf": 0.0, "Dy": 0.03, "Ta": 0.0}, "lowest_empty_state_shares": {"Si": 0.0, "O": 0.41, "Hf": 0.08, "Dy": 0.03, "Ta": 0.47}, "threshold_shift_V": -0.417, "largest_force_left_eV_per_angstrom": 0.081, "dopants": {"Dy": {"effective_coordination_number": 4.47, "oxygen_bond_angstrom": 2.209, "share_of_its_oxygens_on_Si": 0.44, "share_of_its_oxygens_on_Hf": 0.4}, "Ta": {"effective_coordination_number": 4.33, "oxygen_bond_angstrom": 1.887, "share_of_its_oxygens_on_Si": 0.0, "share_of_its_oxygens_on_Hf": 0.38}}, "Si_O_Si_bridges": 43, "oxygens_on_one_Si": 10, "O_O_bonds": 0}, "structure_from_the_learned_potentials": {"cell_angstrom": [10.5, 10.5, 30.0], "elements": "Si O Si O Si O Si Si O O O Si O Si O O O Si O O O O Si O Si O O O O Si O O O O O O Si Si Si Si Si O O O O O Si O O O O O O O O O Si O O O Si Si O O O Si O Si O O Si Si O O Hf Hf O O Hf O Hf O O O O Hf Hf O Hf O Hf O O Hf O O O O O Hf O Hf O O O O Hf O O O O Hf O O Hf O O Hf Hf O O Hf O Hf Hf O Hf O O O Hf O O O Hf O O O O O O Hf Hf O Dy O O O O O Ta O Dy Dy O Dy O Dy O O O Ta Dy O O O", "tags": "0101000011111101111111011001100100101110100001111000001000010100110100101212211221211221122211122111212111112212111122111222121212212212221212221111111111111111111111", "positions_angstrom": [[3.743, 9.258, 7.578], [5.211, 2.153, 11.493], [0.996, 9.025, 6.736], [2.772, 2.103, 10.625], [5.669, 6.847, 7.744], [3.729, 0.395, 7.791], [1.188, 6.043, 6.417], [9.689, 3.949, 6.186], [10.054, 9.328, 12.514], [2.787, 5.389, 13.126], [9.379, 3.881, 12.64], [8.718, 1.486, 9.618], [0.88, 7.894, 10.701], [4.163, 5.176, 12.266], [6.398, 7.084, 9.169], [7.505, 10.004, 15.172], [3.503, 2.715, 15.927], [8.991, 4.257, 11.092], [8.522, 2.956, 10.272], [1.657, 10.361, 10.166], [4.798, 6.601, 11.952], [5.138, 1.651, 14.205], [3.985, 4.706, 6.538], [9.299, 1.209, 13.457], [4.536, 1.493, 15.736], [5.349, 4.508, 5.612], [6.988, 3.467, 7.446], [9.14, 0.56, 10.861], [5.791, 1.659, 16.876], [10.188, 5.199, 8.851], [9.614, 4.097, 7.813], [0.967, 1.108, 12.238], [8.946, 6.193, 9.136], [3.477, 3.138, 6.777], [5.078, 4.165, 13.197], [4.702, 2.614, 8.858], [5.582, 2.634, 13.007], [10.004, 7.91, 11.707], [4.194, 2.828, 10.41], [4.295, 1.884, 7.474], [8.666, 2.678, 13.552], [2.595, 9.152, 6.429], [4.532, 5.652, 7.789], [8.241, 4.316, 5.48], [0.747, 9.041, 8.347], [3.987, 4.381, 10.829], [2.344, 6.171, 14.498], [8.569, 7.901, 10.848], [10.417, 4.647, 10.354], [8.18, 1.117, 6.442], [0.695, 7.567, 6.07], [9.844, 1.242, 8.451], [0.072, 10.287, 6.248], [0.232, 5.026, 5.599], [3.402, 10.376, 12.063], [2.716, 5.594, 6.013], [6.854, 4.629, 6.295], [5.634, 1.477, 6.662], [7.288, 1.22, 8.853], [7.183, 2.606, 13.011], [9.772, 1.103, 6.8], [10.008, 0.408, 12.232], [5.046, 8.304, 7.241], [3.22, 8.6, 8.971], [7.756, 5.36, 11.086], [7.783, 6.693, 10.083], [6.85, 6.189, 6.804], [1.65, 8.872, 9.631], [0.929, 5.877, 8.028], [10.278, 2.436, 6.002], [2.281, 0.745, 11.354], [7.044, 1.832, 7.357], [6.786, 9.003, 12.47], [3.092, 3.128, 22.507], [5.553, 1.268, 18.942], [1.843, 6.619, 24.094], [5.946, 4.874, 24.517], [1.702, 4.866, 20.698], [2.809, 10.163, 20.286], [0.696, 4.87, 24.52], [1.844, 3.122, 24.093], [4.243, 1.43, 20.663], [8.341, 3.121, 22.508], [7.446, 6.927, 14.898], [5.717, 7.983, 16.893], [9.755, 8.37, 22.989], [7.093, 3.122, 24.094], [4.294, 6.593, 18.902], [2.816, 3.127, 20.362], [0.699, 8.37, 24.514], [4.506, 8.374, 22.989], [5.62, 10.123, 22.704], [4.238, 4.862, 20.866], [5.478, 4.848, 19.235], [4.056, 3.39, 18.754], [0.698, 1.372, 24.516], [8.34, 6.625, 22.507], [9.489, 1.466, 20.754], [1.759, 8.368, 20.44], [5.49, 8.376, 19.045], [3.139, 4.875, 24.466], [8.158, 6.632, 20.432], [0.369, 6.618, 22.704], [4.274, 10.048, 18.825], [1.425, 10.233, 18.73], [9.469, 10.045, 19.061], [8.058, 10.072, 20.438], [6.926, 8.332, 20.502], [0.371, 3.122, 22.703], [3.09, 10.121, 22.506], [9.469, 8.328, 20.863], [9.756, 4.87, 22.99], [1.698, 1.445, 20.523], [9.29, 3.413, 18.862], [0.18, 1.376, 19.016], [6.942, 1.304, 20.51], [8.39, 1.375, 24.465], [1.842, 10.12, 24.091], [0.244, 8.311, 18.949], [1.372, 3.265, 18.621], [9.512, 1.432, 17.251], [9.756, 1.372, 22.99], [5.948, 1.372, 24.519], [7.092, 6.623, 24.092], [8.05, 3.122, 20.444], [3.14, 8.372, 24.464], [2.858, 6.646, 20.366], [3.14, 1.374, 24.459], [2.143, 7.76, 14.328], [8.387, 4.873, 24.462], [4.506, 4.873, 22.99], [9.478, 4.871, 20.922], [8.391, 8.373, 24.466], [8.34, 10.124, 22.508], [0.24, 4.92, 19.302], [5.62, 3.122, 22.705], [3.091, 6.622, 22.507], [5.949, 8.375, 24.516], [6.871, 6.548, 18.663], [0.367, 10.121, 22.704], [6.954, 4.909, 20.645], [4.508, 1.372, 22.988], [7.094, 10.122, 24.095], [5.619, 6.624, 22.702], [9.562, 5.56, 14.54], [9.532, 6.578, 18.992], [10.234, 8.511, 17.058], [4.918, 8.572, 14.21], [6.844, 10.084, 18.621], [8.796, 3.379, 14.983], [6.752, 6.293, 16.71], [8.371, 5.317, 16.673], [8.712, 9.975, 16.959], [2.928, 4.369, 16.906], [9.948, 6.73, 12.785], [3.497, 8.504, 15.842], [5.621, 4.88, 16.991], [4.655, 8.689, 12.002], [3.838, 0.072, 15.937], [4.255, 8.364, 20.793], [1.543, 6.444, 18.686], [6.766, 8.634, 14.239], [8.008, 3.056, 16.999], [3.489, 6.116, 15.704], [6.668, 3.123, 18.864], [1.108, 5.31, 15.196]]}, "structure_after_r2SCAN": {"cell_angstrom": [10.5, 10.5, 30.0], "elements": "Si O Si O Si O Si Si O O O Si O Si O O O Si O O O O Si O Si O O O O Si O O O O O O Si Si Si Si Si O O O O O Si O O O O O O O O O Si O O O Si Si O O O Si O Si O O Si Si O O Hf Hf O O Hf O Hf O O O O Hf Hf O Hf O Hf O O Hf O O O O O Hf O Hf O O O O Hf O O O O Hf O O Hf O O Hf Hf O O Hf O Hf Hf O Hf O O O Hf O O O Hf O O O O O O Hf Hf O Dy O O O O O Ta O Dy Dy O Dy O Dy O O O Ta Dy O O O", "tags": "0101000011111101111111011001100100101110100001111000001000010100110100101212211221211221122211122111212111112212111122111222121212212212221212221111111111111111111111", "positions_angstrom": [[3.743, 9.258, 7.578], [5.176, 2.258, 11.459], [0.996, 9.025, 6.736], [2.733, 2.122, 10.594], [5.669, 6.847, 7.744], [3.729, 0.395, 7.791], [1.188, 6.043, 6.417], [9.689, 3.949, 6.186], [10.024, 9.354, 12.514], [2.731, 5.51, 13.048], [9.469, 3.915, 12.607], [8.717, 1.5, 9.61], [0.868, 7.906, 10.69], [4.086, 5.291, 12.159], [6.398, 7.084, 9.169], [7.458, 10.146, 15.051], [3.54, 2.795, 15.87], [9.018, 4.281, 11.076], [8.554, 2.976, 10.254], [1.683, 10.349, 10.189], [4.689, 6.718, 11.787], [5.263, 1.853, 14.161], [3.985, 4.706, 6.538], [9.226, 1.268, 13.403], [4.642, 1.64, 15.667], [5.349, 4.508, 5.612], [6.988, 3.467, 7.446], [9.12, 0.555, 10.84], [5.876, 1.887, 16.81], [10.188, 5.199, 8.851], [9.614, 4.097, 7.813], [0.931, 1.128, 12.226], [8.946, 6.193, 9.136], [3.477, 3.138, 6.777], [5.049, 4.327, 13.093], [4.702, 2.614, 8.858], [5.604, 2.814, 12.922], [9.999, 7.944, 11.683], [4.135, 2.884, 10.379], [4.295, 1.884, 7.474], [8.653, 2.761, 13.48], [2.595, 9.152, 6.429], [4.532, 5.652, 7.789], [8.241, 4.316, 5.48], [0.747, 9.041, 8.347], [3.878, 4.439, 10.763], [2.312, 6.296, 14.425], [8.567, 7.928, 10.82], [10.446, 4.666, 10.347], [8.18, 1.117, 6.442], [0.695, 7.567, 6.07], [9.844, 1.242, 8.451], [0.072, 10.287, 6.248], [0.232, 5.026, 5.599], [3.405, 10.462, 12.108], [2.716, 5.594, 6.013], [6.854, 4.629, 6.295], [5.634, 1.477, 6.662], [7.288, 1.22, 8.853], [7.206, 2.835, 12.842], [9.772, 1.103, 6.8], [9.971, 0.433, 12.218], [5.046, 8.304, 7.241], [3.22, 8.6, 8.971], [7.773, 5.377, 11.092], [7.786, 6.703, 10.08], [6.85, 6.189, 6.804], [1.65, 8.874, 9.63], [0.929, 5.877, 8.028], [10.278, 2.436, 6.002], [2.266, 0.776, 11.366], [7.044, 1.832, 7.357], [6.798, 9.135, 12.34], [3.134, 3.412, 22.398], [5.587, 1.543, 18.883], [1.885, 6.904, 23.984], [5.988, 5.159, 24.408], [1.74, 5.146, 20.575], [2.838, 10.432, 20.18], [0.738, 5.155, 24.411], [1.886, 3.406, 23.984], [4.282, 1.72, 20.581], [8.383, 3.406, 22.398], [7.459, 7.064, 14.776], [5.766, 8.191, 16.76], [9.797, 8.654, 22.88], [7.135, 3.407, 23.985], [4.335, 6.871, 18.797], [2.848, 3.401, 20.256], [0.741, 8.655, 24.405], [4.548, 8.658, 22.88], [5.662, 10.408, 22.595], [4.273, 5.138, 20.757], [5.517, 5.123, 19.147], [4.11, 3.635, 18.659], [0.74, 1.657, 24.407], [8.382, 6.91, 22.398], [9.536, 1.757, 20.652], [1.788, 8.659, 20.358], [5.528, 8.649, 18.928], [3.181, 5.16, 24.356], [8.195, 6.897, 20.325], [0.411, 6.903, 22.595], [4.317, 10.331, 18.746], [1.462, 10.492, 18.611], [9.504, 10.343, 18.97], [8.093, 10.331, 20.337], [6.96, 8.589, 20.384], [0.413, 3.407, 22.594], [3.132, 10.406, 22.397], [9.504, 8.602, 20.747], [9.798, 5.155, 22.881], [1.734, 1.719, 20.4], [9.332, 3.685, 18.753], [0.207, 1.632, 18.894], [6.988, 1.566, 20.416], [8.432, 1.66, 24.356], [1.884, 10.405, 23.982], [0.256, 8.59, 18.848], [1.424, 3.544, 18.498], [9.51, 1.684, 17.164], [9.798, 1.657, 22.88], [5.99, 1.657, 24.41], [7.134, 6.907, 23.983], [8.107, 3.398, 20.345], [3.182, 8.657, 24.355], [2.891, 6.94, 20.254], [3.182, 1.658, 24.35], [2.092, 7.881, 14.272], [8.429, 5.158, 24.353], [4.548, 5.158, 22.881], [9.528, 5.14, 20.808], [8.433, 8.657, 24.356], [8.382, 10.408, 22.399], [0.285, 5.2, 19.182], [5.662, 3.407, 22.596], [3.133, 6.907, 22.398], [5.991, 8.66, 24.407], [6.918, 6.791, 18.556], [0.409, 10.406, 22.594], [6.992, 5.19, 20.556], [4.55, 1.657, 22.879], [7.136, 10.407, 23.985], [5.661, 6.909, 22.593], [9.561, 5.611, 14.476], [9.559, 6.836, 18.886], [10.128, 8.765, 16.998], [4.916, 8.637, 14.026], [6.881, 10.34, 18.523], [8.743, 3.467, 14.908], [6.807, 6.502, 16.614], [8.416, 5.489, 16.58], [8.642, 10.25, 16.862], [2.962, 4.485, 16.793], [9.963, 6.75, 12.733], [3.546, 8.636, 15.681], [5.658, 5.106, 16.89], [4.707, 8.814, 11.807], [4.019, 0.184, 15.834], [4.294, 8.639, 20.681], [1.571, 6.768, 18.6], [6.768, 8.761, 14.113], [7.996, 3.283, 16.936], [3.496, 6.242, 15.588], [6.696, 3.394, 18.808], [1.104, 5.423, 15.154]]}, "notes_on_the_results": {"known_limit": "Where our DFT code holds a lanthanide's 4f shell in the core, it uses pslibrary's PAW files with an added f projector. That projector was set by agreement with VASP, so a repeat in VASP isn't wholly independent. "}, "run_times": ["melt and quench of 2 cells with the learned potential PET-MAD, 64 runs (166 atoms): 2,088 to 6,981 s each on 4 vCPUs (AMD EPYC, Intel Xeon).", "r²SCAN relaxation in our DFT code, 127 runs (166 atoms): 126 to 1,321 s each on 16 vCPUs (AMD EPYC, Intel Xeon).", "HSE06 single point in our DFT code, 4 runs (166 atoms): 553 to 970 s each on 16 vCPUs (AMD EPYC, Intel Xeon)."]}